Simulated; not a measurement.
{"series": "Ions by the loss of Br from SbCl₃₋ₙBrₙ, in the gas", "what_changes": "the number of Cl ligands that Br replaces, n", "about": "These values are gathered from the members' own records, and the series may have further members that aren't given here. A pair of members is compared in the methods that have both. The methods disagree on it if two put it in opposite orders, each by more than any stated margin, and it's otherwise too close to tell if one is within that margin. Signs are counted likewise. A percentage is null where the mean size is within the margin. Agreement between methods doesn't show that they're right.", "quantities": [{"quantity": "the threshold at 0 K of dissociative attachment, with the electron on what is lost, in eV", "methods_and_checks": ["A threshold is the least energy that an electron has to bring for the parts at rest, with no barrier or resonance calculated, and a negative one means that the step gives out energy. Single points in PySCF, in a triple-zeta basis with diffuse functions (quadruple zeta for CCSD(T)), on ωB97X-D3(BJ) structures, with a shared spin–orbit shift and, unless the value is vertical, zero-point energy. A member may never have been made. Each ion has the lowest form that any start reached. Other isomers weren't searched for, and may lie lower. Thresholds of attachment aren't checked against measurements."], "members": [{"member": "e⁻ + SbCl2Br → SbCl2 + Br⁻", "ωB97M-V": -0.54, "PBE0-D3(BJ)": -0.44, "r²SCAN-D4": -0.47, "B2GP-PLYP-D3(BJ)": -0.44, "CCSD(T)": -0.49}, {"member": "e⁻ + SbClBr2 → SbClBr + Br⁻", "ωB97M-V": -0.57, "PBE0-D3(BJ)": -0.47, "r²SCAN-D4": -0.5, "B2GP-PLYP-D3(BJ)": -0.47, "CCSD(T)": -0.52}, {"member": "e⁻ + SbBr3 → SbBr2 + Br⁻", "ωB97M-V": -0.59, "PBE0-D3(BJ)": -0.49, "r²SCAN-D4": -0.53, "B2GP-PLYP-D3(BJ)": -0.49, "CCSD(T)": -0.55}], "agreement": {"margin": 0.05, "all methods": {"on_each_member's_sign": {"agree": 3, "disagree": 0}, "on_each_pair's_order": {"agree": 0, "disagree": 0, "too_close_to_tell": 3}}, "PBE0-D3(BJ) against ωB97M-V": {"on_each_member's_sign": {"agree": 3, "disagree": 0}, "on_each_pair's_order": {"agree": 0, "disagree": 0, "too_close_to_tell": 3}, "mean_difference": 0.1, "mean_absolute_difference_as_percent_of_the_mean_size": 17.6, "mean_absolute_difference_in_changes_between_members_as_percent_of_their_mean_size": null}, "r²SCAN-D4 against ωB97M-V": {"on_each_member's_sign": {"agree": 3, "disagree": 0}, "on_each_pair's_order": {"agree": 0, "disagree": 0, "too_close_to_tell": 3}, "mean_difference": 0.0667, "mean_absolute_difference_as_percent_of_the_mean_size": 11.8, "mean_absolute_difference_in_changes_between_members_as_percent_of_their_mean_size": null}, "B2GP-PLYP-D3(BJ) against ωB97M-V": {"on_each_member's_sign": {"agree": 3, "disagree": 0}, "on_each_pair's_order": {"agree": 0, "disagree": 0, "too_close_to_tell": 3}, "mean_difference": 0.1, "mean_absolute_difference_as_percent_of_the_mean_size": 17.6, "mean_absolute_difference_in_changes_between_members_as_percent_of_their_mean_size": null}, "CCSD(T) against ωB97M-V": {"on_each_member's_sign": {"agree": 3, "disagree": 0}, "on_each_pair's_order": {"agree": 0, "disagree": 0, "too_close_to_tell": 3}, "mean_difference": 0.0467, "mean_absolute_difference_as_percent_of_the_mean_size": 8.2, "mean_absolute_difference_in_changes_between_members_as_percent_of_their_mean_size": null}}}, {"quantity": "the threshold at 0 K of dissociative ionisation, in eV", "methods_and_checks": ["A threshold is the least energy that an electron has to bring for the parts at rest, with no barrier or resonance calculated, and a negative one means that the step gives out energy. Single points in PySCF, in a triple-zeta basis with diffuse functions (quadruple zeta for CCSD(T)), on ωB97X-D3(BJ) structures, with a shared spin–orbit shift and, unless the value is vertical, zero-point energy. A member may never have been made. Each ion has the lowest form that any start reached. Other isomers weren't searched for, and may lie lower. The check that follows covers only the members that are marked as within it. On 16 measured thresholds of dissociative ionisation (of halomethanes, three hydrides and three carbonyls), ωB97M-V is off by a mean of 0.25 eV (2.1%), which passes the limit of 3% that was set beforehand, as do its trends."], "members": [{"member": "e⁻ + SbCl2Br → SbCl2⁺ + Br + 2 e⁻", "ωB97M-V": 11.02, "PBE0-D3(BJ)": 11.15, "r²SCAN-D4": 11.19, "B2GP-PLYP-D3(BJ)": 11.07, "CCSD(T)": 11.05}, {"member": "e⁻ + SbClBr2 → SbClBr⁺ + Br + 2 e⁻", "ωB97M-V": 10.9, "PBE0-D3(BJ)": 11.01, "r²SCAN-D4": 11.03, "B2GP-PLYP-D3(BJ)": 10.93, "CCSD(T)": 10.91}, {"member": "e⁻ + SbBr3 → SbBr2⁺ + Br + 2 e⁻", "ωB97M-V": 10.78, "PBE0-D3(BJ)": 10.87, "r²SCAN-D4": 10.89, "B2GP-PLYP-D3(BJ)": 10.79, "CCSD(T)": 10.78}], "agreement": {"margin": 0.05, "all methods": {"on_each_member's_sign": {"agree": 3, "disagree": 0}, "on_each_pair's_order": {"agree": 3, "disagree": 0}}, "PBE0-D3(BJ) against ωB97M-V": {"on_each_member's_sign": {"agree": 3, "disagree": 0}, "on_each_pair's_order": {"agree": 3, "disagree": 0}, "mean_difference": 0.11, "mean_absolute_difference_as_percent_of_the_mean_size": 1.0, "mean_absolute_difference_in_changes_between_members_as_percent_of_their_mean_size": 16.7}, "r²SCAN-D4 against ωB97M-V": {"on_each_member's_sign": {"agree": 3, "disagree": 0}, "on_each_pair's_order": {"agree": 3, "disagree": 0}, "mean_difference": 0.137, "mean_absolute_difference_as_percent_of_the_mean_size": 1.3, "mean_absolute_difference_in_changes_between_members_as_percent_of_their_mean_size": 25.0}, "B2GP-PLYP-D3(BJ) against ωB97M-V": {"on_each_member's_sign": {"agree": 3, "disagree": 0}, "on_each_pair's_order": {"agree": 3, "disagree": 0}, "mean_difference": 0.03, "mean_absolute_difference_as_percent_of_the_mean_size": 0.3, "mean_absolute_difference_in_changes_between_members_as_percent_of_their_mean_size": 16.7}, "CCSD(T) against ωB97M-V": {"on_each_member's_sign": {"agree": 3, "disagree": 0}, "on_each_pair's_order": {"agree": 3, "disagree": 0}, "mean_difference": 0.0133, "mean_absolute_difference_as_percent_of_the_mean_size": 0.1, "mean_absolute_difference_in_changes_between_members_as_percent_of_their_mean_size": 12.5}}}, {"quantity": "the threshold at 0 K of dissociative attachment, with the electron on what remains, in eV", "methods_and_checks": ["A threshold is the least energy that an electron has to bring for the parts at rest, with no barrier or resonance calculated, and a negative one means that the step gives out energy. Single points in PySCF, in a triple-zeta basis with diffuse functions (quadruple zeta for CCSD(T)), on ωB97X-D3(BJ) structures, with a shared spin–orbit shift and, unless the value is vertical, zero-point energy. A member may never have been made. Each ion has the lowest form that any start reached. Other isomers weren't searched for, and may lie lower. Thresholds of attachment aren't checked against measurements."], "members": [{"member": "e⁻ + SbCl2Br → SbCl2⁻ + Br", "note": "The methods disagree on the spin of SbCl2⁻: the triplet is lower in PBE0-D3(BJ) and r²SCAN-D4, by up to 0.10 eV. The relaxed SbCl2⁻ is taken as the singlet in every method.", "ωB97M-V": 0.81, "PBE0-D3(BJ)": 1.03, "r²SCAN-D4": 1.12, "B2GP-PLYP-D3(BJ)": 0.97, "CCSD(T)": 0.88}, {"member": "e⁻ + SbClBr2 → SbClBr⁻ + Br", "note": "The methods disagree on the spin of SbClBr⁻: the singlet is lower in ωB97M-V, by up to 0.05 eV. The relaxed SbClBr⁻ is taken as the triplet in every method.", "ωB97M-V": 0.78, "PBE0-D3(BJ)": 0.89, "r²SCAN-D4": 0.91, "B2GP-PLYP-D3(BJ)": 0.88, "CCSD(T)": 0.83}, {"member": "e⁻ + SbBr3 → SbBr2⁻ + Br", "note": "The methods disagree on the spin of SbBr2⁻: the singlet is lower in ωB97M-V, by up to 0.03 eV. The relaxed SbBr2⁻ is taken as the triplet in every method.", "ωB97M-V": 0.68, "PBE0-D3(BJ)": 0.8, "r²SCAN-D4": 0.8, "B2GP-PLYP-D3(BJ)": 0.79, "CCSD(T)": 0.72}], "agreement": {"margin": 0.05, "all methods": {"on_each_member's_sign": {"agree": 3, "disagree": 0}, "on_each_pair's_order": {"agree": 2, "disagree": 0, "too_close_to_tell": 1}}, "PBE0-D3(BJ) against ωB97M-V": {"on_each_member's_sign": {"agree": 3, "disagree": 0}, "on_each_pair's_order": {"agree": 2, "disagree": 0, "too_close_to_tell": 1}, "mean_difference": 0.15, "mean_absolute_difference_as_percent_of_the_mean_size": 19.8, "mean_absolute_difference_in_changes_between_members_as_percent_of_their_mean_size": 84.6}, "r²SCAN-D4 against ωB97M-V": {"on_each_member's_sign": {"agree": 3, "disagree": 0}, "on_each_pair's_order": {"agree": 2, "disagree": 0, "too_close_to_tell": 1}, "mean_difference": 0.187, "mean_absolute_difference_as_percent_of_the_mean_size": 24.7, "mean_absolute_difference_in_changes_between_members_as_percent_of_their_mean_size": 146.2}, "B2GP-PLYP-D3(BJ) against ωB97M-V": {"on_each_member's_sign": {"agree": 3, "disagree": 0}, "on_each_pair's_order": {"agree": 2, "disagree": 0, "too_close_to_tell": 1}, "mean_difference": 0.123, "mean_absolute_difference_as_percent_of_the_mean_size": 16.3, "mean_absolute_difference_in_changes_between_members_as_percent_of_their_mean_size": 46.2}, "CCSD(T) against ωB97M-V": {"on_each_member's_sign": {"agree": 3, "disagree": 0}, "on_each_pair's_order": {"agree": 2, "disagree": 0, "too_close_to_tell": 1}, "mean_difference": 0.0533, "mean_absolute_difference_as_percent_of_the_mean_size": 7.0, "mean_absolute_difference_in_changes_between_members_as_percent_of_their_mean_size": 23.1}}}]}